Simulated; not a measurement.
{"formula": "Y4MgAg2Au", "space_group": "R-3m", "property": "plasma frequency and Fermi velocity", "method": {"name": "r²SCAN", "program": "The DFT code and BoltzTraP2 26.3.1", "known_error": "In our tests on 28 metals, its plasma frequencies missed the measured ones by 13% in the median and were mostly too high, most of all in the magnets Fe and FeSn, at 1.7 and 2.6 times the measured."}, "notes": ["BoltzTraP2 interpolated the bands from 826 irreducible k-points. The sums over the Fermi surface are at 300 K, without spin–orbit coupling. The plasma frequency is Drude's, unscreened. All electrons are taken to have one mean free path λ, which isn't calculated. Correlations that make electrons heavier are left out."], "structure": {"cell": {"a": 5.156, "c": 25.473}, "sites": [["Y", "6c", 0, 0, 0.1302], ["Y", "6c", 0, 0, 0.3821], ["Mg", "3a", 0, 0, 0], ["Ag", "6c", 0, 0, 0.2611], ["Au", "3b", 0, 0, 0.5]], "relaxed_in": "r²SCAN", "starting_structure": "a calculated one from the Alexandria database"}, "values": {"plasma_frequency_eV": 3.64, "rms_fermi_velocity_1e5_m_per_s": 4.22, "resistivity_times_mean_free_path_1e-16_ohm_m2": 16.4, "lowest_plasma_frequency_eV": 3.33, "highest_plasma_frequency_eV": 3.78, "resistivity_times_mean_free_path_along_best_axis_1e-16_ohm_m2": 15.4, "resistivity_times_mean_free_path_along_worst_axis_1e-16_ohm_m2": 18.8}, "ground_state": {"method": "r²SCAN", "program": "dft", "energy_above_hull_meV_per_atom": 32, "magnetic_order": "none"}, "notes_on_the_results": {"notes": ["The plasma frequency is 3.78 eV in the ab plane and 3.33 along c, with a root mean square of 3.64. On their own k-mesh, these sums have 0.69 states per eV and atom at the Fermi level.", "The resistivity times λ is 15.4 × 10⁻¹⁶ Ω m² in the ab plane and 18.8 along c, with a harmonic mean of 16.4."]}, "run_times": {"this_property": ["r²SCAN single point with band energies (8 atoms, 256 k-points, bands at 48 k-points): 16 s on 4 vCPUs (AMD EPYC).", "r²SCAN single point with band energies, 6 runs (8 atoms, 256 k-points): from 12 s (bands at 132 k-points) to 20 s (bands at 826 k-points) on 16 vCPUs (AMD EPYC), summing to 81 s.", "BoltzTraP2, band interpolation and Boltzmann transport, 4 runs (8 atoms, 7 bands): from 5 s (290 irreducible k-points) to 10 s (826 irreducible k-points) on 4 vCPUs (AMD EPYC), summing to 27 s.", "Together these used 24 vCPU-minutes."]}}